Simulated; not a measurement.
{"property": "adsorption energy", "adsorbate": "iPrOH", "adsorbate_name": "isopropanol", "adsorbate_formula": "C3H8O", "surface": "bare Cu(111)", "series": ["Adsorption of water and the alcohols, ROH, on bare Cu(111), changing the group R", "Adsorption of iPrOH on the close-packed faces of bare metals, changing the metal", "Adsorption of iPrOH on the metals, nitrides and oxides that meet in selective deposition, changing the surface"], "definition": "The energy of the slab with one adsorbate, less those of the relaxed clean slab and the free adsorbate, so that a negative one means binding. It has no zero-point, thermal or spin–orbit term.", "method": "Plane-wave PAW DFT, with a dipole correction and Gaussian smearing of 0.2 eV, extrapolated to none. r²SCAN+rVV10 relaxed the slabs at a cutoff of 570 eV with a shifted 2×2 mesh, and their energies are single points with a shifted 4×4 mesh. rev-vdW-DF2 and vdW-DF2 each relaxed the lowest structure and its references again, with no search of its own (so a looser form may be lower in it) and with the slab scaled to its own lattice, at 510 eV (570 for vdW-DF2). The free adsorbate is in a box, at Γ with 0.01 eV of smearing, relaxed from a conformer that the learned potential OrbMol chose. The DFT code's cutoffs are the middle of a smooth edge, and its single points have its search for lower electronic states. The slab's runs have no spin.", "slab": "The slab was cut from the bulk crystal, with 4 atomic layers. The lowest 2 are held at the bulk's places. Its cell has 64 Cu, and one adsorbate on one side, which is 1.14 per nm².", "search": "The learned potential PET-MAD with D3 and another learned potential proposed poses from 240 starts and 48 further moves. DFT took a few steps in 10 trials, and went on to relax 4. The search was for the whole molecule, and didn't look for its reactions, whose products may lie much lower. Starts were put in contact, so a barrier may lie between the gas and a structure here.", "known_errors": "Against 16 measured energies of NH₃ and small organic molecules on Cu, Ag, Au and Pt, r²SCAN+rVV10 failed our check. It missed them by 0.22 eV on average (31% of their mean), always binding too strongly, and changes between like cases by 0.22 eV (42%). The other methods' errors in the energies were 11% in rev-vdW-DF2, 34% in vdW-DF2 and 55% in RPBE (4 cases). Against the RPA on its own structures, on Cu, Ru, Mo and TiN, r²SCAN+rVV10 bound molecules more strongly by 0.42 eV on average (44%, in 38 cases), and atoms and radicals by 0.45 eV (12%, in 17). rev-vdW-DF2 did so by 21% and 13%. In 70 random cases, two searches that were at least as thorough as this one differed by over 0.05 eV in five (by up to 1.2 eV, or about 50%), and in a sixth only one of them found a minimum with the molecule whole. So a lower structure is missed in a few per cent or more. In 25 cases, 1.3 to 2 times the area moved the energy by 0.02 eV on average (1%), and 0.19 at most. On ten metallic faces two more held layers moved CO's and O's energies by 0.06 eV on average (2%), and by 0.13 at most.", "adsorption_energy_eV": {"r²SCAN+rVV10": -0.71, "rev-vdW-DF2": -0.54, "vdW-DF2": -0.43}, "agreement": "The 3 functionals agree on the sign. They span 0.28 eV, or 39% of r²SCAN+rVV10's value.", "log10_of_the_desorption_rate_per_s": {"about": "Only an estimate, which takes the binding energy for the barrier. Its prefactor of 1e16 per second is assumed, and could be off by two or three powers of ten. Each 0.1 eV of error in the energy is about another, and r²SCAN+rVV10 mostly binds too strongly, so the true rate is probably higher, and may lie outside the range. A reaction may come first.", "150 °C": {"r²SCAN+rVV10": 8, "range_over_the_functionals": [8, 11]}, "300 °C": {"r²SCAN+rVV10": 10, "range_over_the_functionals": [10, 12]}}, "in_r²SCAN+rVV10": {"geometry": {"about": "A bond here is a distance within 0.4 Å of the sum of two covalent radii, or 0.3 Å with H.", "binding": "Its O is bonded to 1 Cu of the surface.", "bonds_to_the_surface": {"adsorbate O (which had bonds to 1 C and 1 H) to surface Cu": {"ang": [2.18], "bond_index_ICOBI": [0.12]}}, "height_of_its_lowest_O_over_the_outermost_Cu_ang": 2.27, "its_most_changed_bonds_free_and_adsorbed_ang": {"C–O": [[1.432, 1.458]]}, "angles_free_and_adsorbed_deg": {"at its bonded O": [[108.0], [108.4]]}, "largest_move_in_the_slab_but_for_H_ang": {"Cu": 0.11}, "shortest_distance_to_its_periodic_images_ang": 6.45}, "parts_of_the_energy_eV": {"straining_the_slab": 0.04, "straining_the_adsorbate": 0.03, "between_its_periodic_images_without_the_slab": 0.0, "joining_the_two_in_those_shapes": -0.78}, "rVV10's_term_within_the_whole_eV": -0.32, "bader_charges_e": {"net_on_the_adsorbate's_atoms": 0.0, "at_its_closest_bonds_before_and_after": {"adsorbate O (which had bonds to 1 C and 1 H)": [-1.11, -1.12], "surface Cu": [-0.03, 0.15]}}, "dipole_of_the_free_adsorbate_debye": 1.6, "work_function_clean_and_covered_eV": [4.93, 3.96], "d_band_centre_of_the_clean_site_from_the_fermi_level_eV": {"Cu": -2.6}, "structure": {"about": "In Å, from the slab's nearest atom, with z along the outward normal.", "cell_ang": [[10.07, 0.0, 0.0], [-5.035, 8.721, 0.0], [0.0, 0.0, 27.0]], "adsorbate": ["C -1.91 -0.22 3.29", "C -0.70 -1.03 2.91", "C 0.05 -1.61 4.09", "O 0.18 -0.14 2.17", "H -1.64 0.59 3.98", "H -2.37 0.23 2.41", "H -2.66 -0.85 3.77", "H -1.00 -1.84 2.23", "H 0.92 -2.18 3.75", "H 0.38 -0.82 4.76", "H -0.60 -2.29 4.64", "H 1.08 -0.49 2.21"], "nearest_atoms_of_the_slab": ["Cu 0.00 0.00 0.00", "Cu -1.27 -2.21 -0.13", "Cu -2.54 -0.01 -0.12", "Cu 2.55 -0.01 -0.13", "Cu 1.28 -2.20 -0.13", "Cu -1.26 2.19 -0.11", "Cu 1.27 2.19 -0.11", "Cu -3.78 2.18 -0.11", "Cu 0.01 -4.37 -0.10", "Cu -3.78 -2.19 -0.10", "Cu -5.03 0.00 -0.10", "Cu -2.51 -4.37 -0.10"]}}, "as_the_other_functionals_relaxed_it": {"rev-vdW-DF2": {"lattice_longer_by_percent": 1.3, "bond_from_its_O_to_Cu_ang": 2.24}, "vdW-DF2": {"lattice_longer_by_percent": 5.4, "binding": "Its O is near enough to the surface's Cu for a long or partial bond.", "distance_from_its_O_to_Cu_ang": 2.42}}, "orbital_levels_from_the_vacuum_eV": {"about": "An empty level within 1.2 eV of the vacuum is left out.", "r²SCAN+rVV10": {"free_adsorbate": {"highest_filled": -6.49}}}, "runs_below": "They are those on the slab with its adsorbate, and any that ran out of memory. The references' had like inputs, and are left out with their warnings. The first steps were stopped after six on purpose, which the DFT code can call a failure.", "run_times": ["relaxations with a learned potential, and not DFT (76 atoms): 32 s on one shared H100.", "search for poses with the learned potential PET-MAD-S 1.6.0 and D3 (76 atoms): 948 s on 16 vCPUs (AMD EPYC).", "r²SCAN+rVV10 first steps from several poses in the DFT code, 3 runs (76 atoms): 395 to 604 s each on 8 vCPUs (AMD EPYC).", "r²SCAN+rVV10 relaxation, 4 runs (76 atoms): 56 to 363 s each on 8 vCPUs (AMD EPYC).", "r²SCAN+rVV10 single point, 3 runs (76 atoms): 174 to 391 s each on 16 vCPUs (AMD EPYC).", "rev-vdW-DF2 relaxation (76 atoms): 214 s on 8 vCPUs (AMD EPYC).", "rev-vdW-DF2 single point (76 atoms): 69 s on 16 vCPUs (AMD EPYC).", "vdW-DF2 relaxation (76 atoms): 463 s on 8 vCPUs (AMD EPYC).", "vdW-DF2 single point (76 atoms): 88 s on 16 vCPUs (AMD EPYC)."]}